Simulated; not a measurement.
{"series": "The ions of ZrBrX, in the gas", "what_changes": "the ligand X", "about": "These values are gathered from the members' own records, and the series may have further members that aren't given here. A pair of members is compared in the methods that have both. The methods disagree on it if two put it in opposite orders, each by more than any stated margin, and it's otherwise too close to tell if one is within that margin. Signs are counted likewise. A percentage is null where the mean size is within the margin. Agreement between methods doesn't show that they're right.", "quantities": [{"quantity": "the vertical ionisation energy, in eV", "methods_and_checks": ["Single points in PySCF, in a triple-zeta basis with diffuse functions (quadruple zeta for CCSD(T)), on ωB97X-D3(BJ) structures, with a shared spin–orbit shift and, unless the value is vertical, zero-point energy. A member may never have been made. The check that follows covers only the members that are marked as within it. On 24 measured vertical ionisation energies of transition metals' compounds (d⁰ and d¹⁰ halides and oxides, metallocenes and two carbonyls), ωB97M-V is off by a mean of 0.22 eV (2.3%), which passes the limit of 5% that was set beforehand, as do its trends."], "members": [{"member": "ZrCpBr (X = Cp)", "ωB97M-V": 6.26, "PBE0-D3(BJ)": 6.36, "r²SCAN-D4": 6.46, "B2GP-PLYP-D3(BJ)": 6.34, "CCSD(T)": 6.43}, {"member": "ZrClBr (X = Cl)", "note": "It's within the check. The lowest state of ZrClBr⁺ at the neutral's structure differs from the neutral's by more than one electron's orbital, so a spectrum's first strong band may be another's.", "ωB97M-V": 7.41, "PBE0-D3(BJ)": 7.5, "r²SCAN-D4": 7.54, "B2GP-PLYP-D3(BJ)": 7.47, "CCSD(T)": 7.55}, {"member": "ZrBr2 (X = Br)", "note": "It's within the check. The lowest state of ZrBr2⁺ at the neutral's structure differs from the neutral's by more than one electron's orbital, so a spectrum's first strong band may be another's.", "ωB97M-V": 7.39, "PBE0-D3(BJ)": 7.45, "r²SCAN-D4": 7.49, "B2GP-PLYP-D3(BJ)": 7.43, "CCSD(T)": 7.51}], "agreement": {"margin": 0.05, "all methods": {"on_each_member's_sign": {"agree": 3, "disagree": 0}, "on_each_pair's_order": {"agree": 2, "disagree": 0, "too_close_to_tell": 1}}, "PBE0-D3(BJ) against ωB97M-V": {"on_each_member's_sign": {"agree": 3, "disagree": 0}, "on_each_pair's_order": {"agree": 2, "disagree": 0, "too_close_to_tell": 1}, "mean_difference": 0.0833, "mean_absolute_difference_as_percent_of_the_mean_size": 1.2, "mean_absolute_difference_in_changes_between_members_as_percent_of_their_mean_size": 3.5}, "r²SCAN-D4 against ωB97M-V": {"on_each_member's_sign": {"agree": 3, "disagree": 0}, "on_each_pair's_order": {"agree": 2, "disagree": 0, "too_close_to_tell": 1}, "mean_difference": 0.143, "mean_absolute_difference_as_percent_of_the_mean_size": 2.0, "mean_absolute_difference_in_changes_between_members_as_percent_of_their_mean_size": 8.7}, "B2GP-PLYP-D3(BJ) against ωB97M-V": {"on_each_member's_sign": {"agree": 3, "disagree": 0}, "on_each_pair's_order": {"agree": 2, "disagree": 0, "too_close_to_tell": 1}, "mean_difference": 0.06, "mean_absolute_difference_as_percent_of_the_mean_size": 0.9, "mean_absolute_difference_in_changes_between_members_as_percent_of_their_mean_size": 3.5}, "CCSD(T) against ωB97M-V": {"on_each_member's_sign": {"agree": 3, "disagree": 0}, "on_each_pair's_order": {"agree": 2, "disagree": 0, "too_close_to_tell": 1}, "mean_difference": 0.143, "mean_absolute_difference_as_percent_of_the_mean_size": 2.0, "mean_absolute_difference_in_changes_between_members_as_percent_of_their_mean_size": 4.3}}}, {"quantity": "the adiabatic ionisation energy, in eV", "methods_and_checks": ["Single points in PySCF, in a triple-zeta basis with diffuse functions (quadruple zeta for CCSD(T)), on ωB97X-D3(BJ) structures, with a shared spin–orbit shift and, unless the value is vertical, zero-point energy. A member may never have been made. Each ion has the lowest form that any start reached. Other isomers weren't searched for, and may lie lower. The check that follows covers only the members that are marked as within it. On 23 measured adiabatic ionisation energies of transition metals' compounds (small oxides, carbonyls, Cp compounds and three monofluorides), ωB97M-V is off by a mean of 0.22 eV (2.9%), which passes the limit of 5% that was set beforehand, as do its trends."], "members": [{"member": "ZrCpBr (X = Cp)", "ωB97M-V": 6.24, "PBE0-D3(BJ)": 6.33, "r²SCAN-D4": 6.43, "B2GP-PLYP-D3(BJ)": 6.33, "CCSD(T)": 6.41}, {"member": "ZrClBr (X = Cl)", "ωB97M-V": 7.17, "PBE0-D3(BJ)": 7.17, "r²SCAN-D4": 7.15, "B2GP-PLYP-D3(BJ)": 7.17, "CCSD(T)": 7.22}, {"member": "ZrBr2 (X = Br)", "ωB97M-V": 7.15, "PBE0-D3(BJ)": 7.12, "r²SCAN-D4": 7.1, "B2GP-PLYP-D3(BJ)": 7.12, "CCSD(T)": 7.18}], "agreement": {"margin": 0.05, "all methods": {"on_each_member's_sign": {"agree": 3, "disagree": 0}, "on_each_pair's_order": {"agree": 2, "disagree": 0, "too_close_to_tell": 1}}, "PBE0-D3(BJ) against ωB97M-V": {"on_each_member's_sign": {"agree": 3, "disagree": 0}, "on_each_pair's_order": {"agree": 2, "disagree": 0, "too_close_to_tell": 1}, "mean_difference": 0.02, "mean_absolute_difference_as_percent_of_the_mean_size": 0.6, "mean_absolute_difference_in_changes_between_members_as_percent_of_their_mean_size": 12.9}, "r²SCAN-D4 against ωB97M-V": {"on_each_member's_sign": {"agree": 3, "disagree": 0}, "on_each_pair's_order": {"agree": 2, "disagree": 0, "too_close_to_tell": 1}, "mean_difference": 0.04, "mean_absolute_difference_as_percent_of_the_mean_size": 1.3, "mean_absolute_difference_in_changes_between_members_as_percent_of_their_mean_size": 25.8}, "B2GP-PLYP-D3(BJ) against ωB97M-V": {"on_each_member's_sign": {"agree": 3, "disagree": 0}, "on_each_pair's_order": {"agree": 2, "disagree": 0, "too_close_to_tell": 1}, "mean_difference": 0.02, "mean_absolute_difference_as_percent_of_the_mean_size": 0.6, "mean_absolute_difference_in_changes_between_members_as_percent_of_their_mean_size": 12.9}, "CCSD(T) against ωB97M-V": {"on_each_member's_sign": {"agree": 3, "disagree": 0}, "on_each_pair's_order": {"agree": 2, "disagree": 0, "too_close_to_tell": 1}, "mean_difference": 0.0833, "mean_absolute_difference_as_percent_of_the_mean_size": 1.2, "mean_absolute_difference_in_changes_between_members_as_percent_of_their_mean_size": 15.1}}}, {"quantity": "the adiabatic electron affinity, in eV", "methods_and_checks": ["Single points in PySCF, in a triple-zeta basis with diffuse functions (quadruple zeta for CCSD(T)), on ωB97X-D3(BJ) structures, with a shared spin–orbit shift and, unless the value is vertical, zero-point energy. A member may never have been made. Each ion has the lowest form that any start reached. Other isomers weren't searched for, and may lie lower. The check that follows covers only the members that are marked as within it. On 36 measured adiabatic electron affinities of transition metals' compounds (mostly oxides and carbonyls, with only two halides), ωB97M-V is off by a mean of 0.20 eV (9.8%), which passes the limit of 12% that was set beforehand, as do its trends."], "members": [{"member": "ZrCpBr (X = Cp)", "note": "The doublet of ZrCpBr⁻ lies too close to its quartet to be sure of its spin.", "ωB97M-V": 0.75, "PBE0-D3(BJ)": 0.91, "r²SCAN-D4": 0.96, "B2GP-PLYP-D3(BJ)": 0.77, "CCSD(T)": 0.86}, {"member": "ZrClBr (X = Cl)", "note": "The methods disagree on the spin of ZrClBr⁻: the quartet is lower in PBE0-D3(BJ), by up to 0.02 eV. The relaxed ZrClBr⁻ is taken as the doublet in every method.", "ωB97M-V": 1.6, "PBE0-D3(BJ)": 1.31, "r²SCAN-D4": 1.37, "B2GP-PLYP-D3(BJ)": 1.5, "CCSD(T)": 1.62}, {"member": "ZrBr2 (X = Br)", "note": "The methods disagree on the spin of ZrBr2⁻: the quartet is lower in PBE0-D3(BJ) and r²SCAN-D4, by up to 0.22 eV. The relaxed ZrBr2⁻ is taken as the doublet in every method. In r²SCAN-D4 the vertical affinity is above the adiabatic one, by up to 0.10 eV in electronic energy, which a method's own lowest structures and states couldn't give. These are single points on ωB97X-D3(BJ)'s, so at least one of the two values is poor there.", "ωB97M-V": 1.64, "PBE0-D3(BJ)": 1.34, "r²SCAN-D4": 1.19, "B2GP-PLYP-D3(BJ)": 1.53, "CCSD(T)": 1.66}], "agreement": {"margin": 0.05, "all methods": {"on_each_member's_sign": {"agree": 3, "disagree": 0}, "on_each_pair's_order": {"agree": 2, "disagree": 0, "too_close_to_tell": 1}}, "PBE0-D3(BJ) against ωB97M-V": {"on_each_member's_sign": {"agree": 3, "disagree": 0}, "on_each_pair's_order": {"agree": 2, "disagree": 0, "too_close_to_tell": 1}, "mean_difference": -0.143, "mean_absolute_difference_as_percent_of_the_mean_size": 18.8, "mean_absolute_difference_in_changes_between_members_as_percent_of_their_mean_size": 51.7}, "r²SCAN-D4 against ωB97M-V": {"on_each_member's_sign": {"agree": 3, "disagree": 0}, "on_each_pair's_order": {"agree": 2, "disagree": 0, "too_close_to_tell": 1}, "mean_difference": -0.157, "mean_absolute_difference_as_percent_of_the_mean_size": 22.3, "mean_absolute_difference_in_changes_between_members_as_percent_of_their_mean_size": 74.2}, "B2GP-PLYP-D3(BJ) against ωB97M-V": {"on_each_member's_sign": {"agree": 3, "disagree": 0}, "on_each_pair's_order": {"agree": 2, "disagree": 0, "too_close_to_tell": 1}, "mean_difference": -0.0633, "mean_absolute_difference_as_percent_of_the_mean_size": 5.8, "mean_absolute_difference_in_changes_between_members_as_percent_of_their_mean_size": 14.6}, "CCSD(T) against ωB97M-V": {"on_each_member's_sign": {"agree": 3, "disagree": 0}, "on_each_pair's_order": {"agree": 2, "disagree": 0, "too_close_to_tell": 1}, "mean_difference": 0.05, "mean_absolute_difference_as_percent_of_the_mean_size": 3.8, "mean_absolute_difference_in_changes_between_members_as_percent_of_their_mean_size": 10.1}}}, {"quantity": "the peak of the total cross section for ionisation by electrons, in Å²", "methods_and_checks": ["The binary-encounter-Bethe (BEB) model, on PySCF's Hartree–Fock orbitals with its threshold moved to DFT's ionisation energy, or on G₀W₀'s levels from ωB97X-D3(BJ). Both have core potentials beyond Ne. On 1 measured peak cross section of a transition metal's compound, BEB on Hartree–Fock's levels is off by 0.30 Å² (2.0%), but that is too few to judge."], "members": [{"member": "ZrCpBr (X = Cp)", "BEB on Hartree–Fock's levels": 19.8, "BEB on G₀W₀'s levels": 22.2}, {"member": "ZrClBr (X = Cl)", "BEB on Hartree–Fock's levels": 12.0, "BEB on G₀W₀'s levels": 13.4}, {"member": "ZrBr2 (X = Br)", "BEB on Hartree–Fock's levels": 12.9, "BEB on G₀W₀'s levels": 14.3}], "agreement": {"BEB on G₀W₀'s levels against BEB on Hartree–Fock's levels": {"on_each_member's_sign": {"agree": 3, "disagree": 0}, "on_each_pair's_order": {"agree": 3, "disagree": 0}, "mean_difference": 1.73, "mean_absolute_difference_as_percent_of_the_mean_size": 11.6, "mean_absolute_difference_in_changes_between_members_as_percent_of_their_mean_size": 12.8}}}, {"quantity": "the mean static electronic polarisability, in Å³", "methods_and_checks": ["ωB97M-V without its VV10 term, in PySCF, with all electrons in x2c-TZVPPall and diffuse functions. The polarisability is the electronic part alone, from the dipole in small static fields. The check that follows covers only the members that are marked as within it. On 16 measured polarisabilities (of hydrides, halides, three metallocenes and OsO4), ωB97M-V is off by a mean of 0.31 Å³ (3.6%), which passes the limit of 6% that was set beforehand, as do its trends."], "members": [{"member": "ZrCpBr (X = Cp)", "ωB97M-V": 18.7}, {"member": "ZrClBr (X = Cl)", "ωB97M-V": 14.8}, {"member": "ZrBr2 (X = Br)", "ωB97M-V": 15.8}]}]}